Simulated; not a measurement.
{"formula": "Fr2ZrS3", "space_group": "Cmcm", "property": "electric field gradients and quadrupole couplings", "method": {"name": "r²SCAN+rVV10", "program": "dft", "known_error": "In our tests on 74 crystals, 83 quadrupole couplings of various elements lay typically 10% from the measured ones, and within 25% four times in five, though small ones can be far off."}, "notes": ["The gradients are for atoms at rest. Vzz is the tensor's principal value of largest size. A coupling is the size of eQVzz/h, for the isotope's tabulated quadrupole moment Q (Stone, IAEA, INDC(NDS)-0833, 2021). A site's number counts its element's sites in the structure's order.", "We haven't compared a gradient at Fr with measurement, so the known error doesn't cover it.", "The values leave out spin–orbit coupling.", "The remaining notes are on the crystal's structure and ground state.", "Nearly all the compounds of Fr from which the hull is built are copies of like elements' compounds, so a missing competing phase is likelier than usual.", "The gap in r²SCAN+rVV10 is typically 20 to 30% too narrow, by our tests."], "values": {"sites": {"Fr": {"Vzz_1e21_V_per_m2": -12.3, "asymmetry": 0.51}, "Zr": {"Vzz_1e21_V_per_m2": 4.04, "asymmetry": 0.52, "isotope": "91Zr", "quadrupole_coupling_size_MHz": 17.2, "highest_NQR_line_MHz": 4.92}, "S1": {"Vzz_1e21_V_per_m2": -1.89, "asymmetry": 0.02, "Vzz_axis": "along b (towards a neighbouring Zr)", "isotope": "33S", "quadrupole_coupling_size_MHz": 3.17, "highest_NQR_line_MHz": 1.58}, "S2": {"Vzz_1e21_V_per_m2": -0.53, "asymmetry": 0.18, "Vzz_axis": "at 83° to its shortest bond (to Zr)", "isotope": "33S", "quadrupole_coupling_size_MHz": 0.893, "highest_NQR_line_MHz": 0.449}}}, "structure": {"cell": {"a": 12.953, "b": 9.289, "c": 6.865}, "sites": [["Fr", "8g", 0.1563, 0.1584, 0.25], ["Zr", "4c", 0, 0.581, 0.25], ["S", "4c", 0, 0.8355, 0.25], ["S", "8e", 0.3685, 0, 0]], "relaxed_in": "r²SCAN+rVV10", "starting_structure": "a guess, made by putting other elements into another crystal's structure, with its cell estimated from like compounds, by learned potentials and a fit to DFT's volumes"}, "ground_state": {"method": "r²SCAN+rVV10", "program": "dft", "energy_above_hull_meV_per_atom": 0, "magnetic_order": "none"}, "notes_on_the_results": {"notes": ["By Löwdin's projections, S1's p orbital along the axis of Vzz holds 1.59 electrons, and the two across it 1.69 each on average; S2's p orbital along the axis of Vzz holds 1.72 electrons, and the two across it 1.61 each on average. These counts move charge from anions to cations, so they compare only between sites with like neighbours, and to about 0.03 electron. In our tests an imbalance of under 0.2 electron followed the gradient poorly."]}, "run_times": {"this_property": ["r²SCAN+rVV10 single point with electric field gradients (12 atoms, 90 k-points): 58 s on 4 vCPUs (Intel Xeon).", "r²SCAN+rVV10 single point (12 atoms, 90 k-points): 69 s on 4 vCPUs (Intel Xeon).", "Together these used 8.5 vCPU-minutes."]}}